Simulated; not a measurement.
{"formula": "Ca2AgAu2", "space_group": "P4/mbm", "property": "optical response and colour of a metal", "method": {"name": "r²SCAN", "program": "dft", "known_error": "In our tests on 21 metals, its reflectance near 633 nm missed the measured one by 4 percentage points in the median, but by 19 to 28 in copper, TiN and AuAl₂, and in an earlier test by 38 in VN."}, "notes": ["The spectrum is that of independent particles, without local fields or spin–orbit coupling. The free electrons' damping isn't calculated, but taken as 0.1 eV. The transitions between bands are smeared by 0.1 eV, and their lifetimes, which would smooth peaks and dips, are left out.", "A reflectance is a flat surface's at normal incidence, and the colour is that of its mirror reflection in daylight. They and ε are means over polarisations. The film is free-standing and has that mean ε, and the sunlight is AM1.5G. The sphere is far smaller than the wavelength, and a value for a range is a mean over photon energy.", "r²SCAN puts the filled d bands of Ag and Au too high, so any transitions from them begin too low, in a true metal by some tenths of an eV.", "The lowest plasmon is taken as the first energy at which ε₁ rises through zero with an ε₂ under 2, or under 5 if that zero is sharp. The strongest peak of energy loss can lie far higher."], "values": {"unscreened_plasma_energy_of_free_electrons_eV": 4.44, "least_unscreened_plasma_energy_over_polarisations_eV": 4.25, "polarisation_of_plasmon_and_onset": "along c", "lowest_plasmon_eV": 2.56, "interband_onset_eV": null, "width_of_clear_window_above_plasmon_eV": 0.0, "reflectance_percent": {"450 nm": 56, "550 nm": 69, "633 nm": 70, "650 nm": 69}, "permittivity_at_633_nm": {"ε1": -14, "ε2": 13}, "interband_ε2": {"0.5 eV": 24, "0.75 eV": 28, "1 eV": 35, "1.25 eV": 37, "1.5 eV": 25, "2 eV": 11, "3 eV": 4.7, "5 eV": 4.6}, "plasmonic_quality_−ε1/ε2_at_633_nm": 1.1, "colour_CIELAB": {"L*": 86, "a*": -4, "b*": 11, "C*": 12}, "sunlight_absorbed_by_an_opaque_piece_percent": 33, "daylight_through_a_10_nm_film_percent": 42, "width_of_hyperbolic_range_eV": 0.0, "absorption_of_a_small_sphere_in_water_um2_per_um3": {"400 to 700 nm": 35, "700 to 1350 nm": 5.7}, "mean_interband_ε2_from_800_to_2500_nm": 31}, "structure": {"cell": {"a": 7.718, "c": 3.968}, "sites": [["Ca", "4g", 0.1721, 0.6721, 0], ["Ag", "2b", 0, 0, 0.5], ["Au", "4h", 0.3705, 0.8705, 0.5]], "relaxed_in": "r²SCAN", "starting_structure": "a calculated one from the Alexandria database"}, "ground_state": {"method": "r²SCAN", "program": "dft", "energy_above_hull_meV_per_atom": 22, "magnetic_order": "none"}, "notes_on_the_results": {"notes": ["The free electrons' plasma energy is 4.44 eV (4.2 across c and 4.8 along c). The plasmon is given for light polarised along c, where the crystal conducts best. With the transitions between bands, the lowest plasmon lies at 2.56 eV, where that polarisation's ε₁ rises through zero and ε₂, with the free electrons' part, is 3.1. With such a loss a zero counts only if its width is under a fifth of its energy, and this one's width is 0.28 eV, which depends on the assumed damping. By axis, the lowest plasmons are: none under 8 eV (a zero at 0.77 eV is too damped) across c and 2.56 eV along c.", "Up to 8 eV, the mean ε₂ of the transitions between bands has local peaks of 40 at 1.2 eV, 5.2 at 2.9 eV and 5.4 at 4.6 eV. For light polarised along c, the ε₂ of the transitions between bands is already over 1 at 0.3 eV, the lowest energy that is looked at, so no onset is given. It is over 1 at the plasmon, so no clear window, in which it would stay under 1, opens there.", "At 633 nm, by axis, ε is −19 + 15i across c and −4.7 + 7.8i along c. Depending on the polarisation, it reflects 77% across c and 54% along c, a contrast of 23 points.", "Between 0.5 and 5 eV, a small sphere of it in water absorbs with its most prominent peak at 3.40 eV, where its cross-section for each volume is 81 μm² per μm³ and ε is −2.5 + 3.7i for the polarisation that absorbs most. The sphere's plasmon needs ε₁ near −3.5 and a small ε₂.", "From 3.50 eV to 4.14 eV, ε₁ is negative for one polarisation and positive for another, and that is the widest of several such stretches. But to count as hyperbolic it has to be larger in size than ε₂ in both, and no such range is 0.05 eV wide. Within that stretch it comes nearest at 3.73 eV, where ε is −1.4 + 3.3i across c and 1.1 + 2.7i along c."]}, "run_times": {"this_property": ["r²SCAN single point with independent-particle optics (10 atoms, 252 k-points, 63-point k-mesh for the optics, 166 bands, k·p interpolation between the k-points): 57 s on 4 vCPUs (Intel Xeon)."]}}